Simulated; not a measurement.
{"formula": "La3Te4", "space_group": "I-43d", "property": "surface energy and work function", "of": {"face": "(1 0 0)", "termination": "half a plane of La, with 2 Te at 0.73 Å beneath it as cut"}, "method": {"name": "r²SCAN+rVV10 on a slab", "program": "dft", "known_error": "In our r²SCAN tests, work functions were 0.2 eV too low on average and up to 0.7 (37 faces of 16 crystals), and five elements' mean surface energies within 21% of measurement; compounds' are untested."}, "notes": ["The surface stress is rough: in our test on one face of a metal, it went from 0.8 to 1.9 N/m with the mesh and the thickness.", "The cut leaves half of one plane on each side, and a face that ends in a whole plane can have very different values.", "The cut breaks 17.2 La–Te (3.26 to 3.43 Å) bonds per nm², for the two new faces together.", "The slab is bare and stoichiometric. A learned potential (PET-OMat) chose its cut and starting positions, from which r²SCAN+rVV10 relaxed it. A reconstruction may have been missed, and no other thickness was tried.", "The values leave out spin–orbit coupling."], "values": {"surface_energy_J_per_m2": 0.75, "work_function_eV": 2.89, "tensile_surface_stress_averaged_over_directions_N_per_m": 0.6, "outer_atoms_move_out_from_slab_middle_A": {"La": -0.38}}, "structure": {"cell": {"a": 9.657}, "sites": [["La", "12a", 0.375, 0, 0.25], ["Te", "16c", 0.0755, 0.0755, 0.0755]], "relaxed_in": "r²SCAN+rVV10", "starting_structure": "a measured one from the Crystallography Open Database", "slab": {"atoms": 42, "thickness_A": 14.5, "surface_cell": {"a": 9.66, "b": 9.66, "gamma": 90.0}}}, "ground_state": {"method": "r²SCAN+rVV10", "program": "dft", "energy_above_hull_meV_per_atom": 1, "magnetic_order": "none"}, "notes_on_the_results": {"notes": ["Another cut of this face gives 0.75 J/m², as the mean of its two sides.", "Another cut of this face gives 0.68 J/m², as the mean of its two sides."]}, "run_times": {"this_property": ["The learned potential PET-OMat, first guess at the structure, which DFT may not use (14 atoms): 8 s on 4 vCPUs (AMD EPYC).", "The learned potential PET-OMat, screening and relaxations of candidate slabs, 3 runs (at most 112 atoms): from 69 s (1 face) to 4.6 min (9 faces) on 16 vCPUs (AMD EPYC), summing to 7.9 min.", "r²SCAN+rVV10 relaxation in a fixed cell, 8 runs (cell with vacuum): from 78 s (28 atoms, 25 k-points, 5 steps) to 5.0 min (56 atoms, 15 k-points, 6 steps) on 16 vCPUs (AMD EPYC), summing to 20 min.", "r²SCAN+rVV10 single point, 12 runs: from 57 s (14 atoms, 504 k-points) to 4.4 min (28 atoms, 280 k-points) on 16 vCPUs (AMD EPYC), summing to 27 min.", "Together these used 15 vCPU-hours.", "These runs were for 8 cuts of its faces together."]}}